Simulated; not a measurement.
{"formula": "NiMoO4", "space_group": "P2/c", "property": "surface energy and band edges", "of": {"face": "(1 1 1)", "termination": "O, with O at 0.21 Å and O at 0.47 Å beneath it as cut"}, "method": {"name": "r²SCAN+U (U = 2.4 eV on Ni and 2.7 eV on Mo) on a slab", "program": "dft", "known_error": "Magnets with a gap are untested, and on ten faces of other crystals ionisation energies were on average 0.8 eV too low in r²SCAN and 0.4 eV off in HSE06, and up to 1.7 and 1.1 too low. No slab in those tests had a U."}, "notes": ["The slab was started in the crystal's magnetic order, and no other was tried at the face.", "The moments are sizes, for each element's outermost atoms, however deep those lie. Each is within a sphere whose radius is about 0.4 of its atom's shortest bond, so a change in that bond at the face changes the value by that alone.", "The cut breaks 9.0 Ni–O (2.04 to 2.09 Å) and 4.5 Mo–O (1.88 Å) bonds per nm², for the two new faces together.", "With a U, the d or f electrons at a face may have several states, and no other was sought.", "The slab is bare and stoichiometric. A learned potential (PET-OMat) chose its cut and starting positions, from which r²SCAN+U relaxed it, with its middle held. A reconstruction may have been missed.", "The remaining notes are on the crystal's structure and ground state.", "In our tests on oxides of divalent Mn or Ni, the gap in r²SCAN with a U was mostly too narrow, by up to 1.8 eV.", "r²SCAN+U can choose the wrong magnetic order, or give one to a crystal that really has none."], "caution": "Some of these results are doubtful; see the notes after them.", "structure": {"cell": {"a": 4.603, "b": 5.687, "c": 4.871, "beta": 90.78}, "sites": [["Ni", "2e", 0, 0.161, 0.25], ["Mo", "2f", 0.5, 0.6862, 0.25], ["O", "4g", 0.2425, 0.1219, 0.9055], ["O", "4g", 0.2798, 0.3922, 0.4341]], "relaxed_in": "r²SCAN+U (U = 2.4 eV on Ni and 2.7 eV on Mo)", "starting_structure": "a calculated one from the Materials Project", "slab": {"atoms": 144, "thickness_A": 17.2, "surface_cell": {"a": 7.49, "b": 11.92, "gamma": 95.1}}}, "values": {"surface_energy_J_per_m2": 0.75, "ionisation_energy_eV": 7.83, "electron_affinity_eV": 5.37, "gap_at_face_eV": 2.46, "tensile_surface_stress_averaged_over_directions_N_per_m": 0.9, "outer_atoms_move_out_from_slab_middle_A": {"O": -0.08}, "moment_within_spheres_of_topmost_atoms_μB": {"Ni": 1.64}, "their_moment_within_spheres_in_the_crystal_μB": {"Ni": 1.69}}, "ground_state": {"method": "r²SCAN+U", "program": "dft", "energy_above_hull_meV_per_atom": 0, "magnetic_order": "antiferromagnetic"}, "notes_on_the_results": {"notes": ["Relaxing moves O atoms by up to 1.1 Å, so the values are of a face that has rearranged, and may no longer end as it was cut.", "A calculation of the band edges in HSE06 failed.", "Another cut of this face gives 0.75 J/m²."]}, "run_times": {"this_property": ["The learned potential PET-OMat, first guess at the structure, which DFT may not use (24 atoms): 13 s on 4 vCPUs (Intel Xeon).", "The learned potential PET-OMat, screening and relaxations of candidate slabs, 4 runs: from 61 s (at most 96 atoms, 1 face) to 6.9 min (at most 200 atoms, 4 faces) on 16 vCPUs, summing to 17 min.", "r²SCAN+U relaxation in a fixed cell, 6 runs (spin-polarised, cell with vacuum): from 3.3 min (72 atoms, 8 k-points, 3 steps) to 35 min (96 atoms, 6 k-points, 5 steps) on 16 vCPUs, summing to 1.9 h.", "r²SCAN+U relaxation in a fixed cell, 2 runs (144 atoms, 6 k-points, spin-polarised, cell with vacuum, 4 steps): 7.2 to 18 min each on 32 vCPUs.", "r²SCAN+U single point, 12 runs (spin-polarised): from 19 s (24 atoms, 75 k-points) to 13 min (96 atoms, 6 k-points, cell with vacuum) on 16 vCPUs, summing to 58 min.", "r²SCAN+U single point, 3 runs (spin-polarised, cell with vacuum): from 6.0 min (120 atoms, 12 k-points) to 11 min (144 atoms, 6 k-points) on 32 vCPUs, summing to 25 min.", "r²SCAN+U single point with band energies (72 atoms, 15 k-points, bands at 22 k-points, spin-polarised, cell with vacuum): 17 min on 16 vCPUs (Intel Xeon).", "r²SCAN+U single point with band energies (24 atoms, 30 k-points, bands at 1 k-point, spin-polarised): 46 s on 4 vCPUs (Intel Xeon).", "r²SCAN+U single point with band energies, 3 runs (spin-polarised, cell with vacuum): from 11 min (144 atoms, 6 k-points, bands at 17 k-points) to 16 min (120 atoms, 12 k-points, bands at 22 k-points) on 32 vCPUs, summing to 39 min.", "HSE06 single point with band energies (24 atoms, 30 k-points, bands at 6 k-points, spin-polarised): 4.0 min on 16 vCPUs (AMD EPYC).", "HSE06 single point (48 atoms, 6 k-points, spin-polarised, cell with vacuum): 32 min on 16 vCPUs (Intel Xeon).", "HSE06 single point, unfinished (72 atoms, 6 k-points, spin-polarised, cell with vacuum): 7.5 h on 16 vCPUs (Intel Xeon).", "HSE06 single point, unfinished, 2 runs (96 atoms, 4 k-points, spin-polarised, cell with vacuum): 5.0 h each on 32 vCPUs.", "Together these used 552 vCPU-hours.", "These runs were for 4 cuts of its faces together."]}}